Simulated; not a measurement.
{"formula": "Fe5Al2", "space_group": "R-3m", "property": "Bader charges", "method": {"name": "r²SCAN, with Bader's analysis of the density", "program": "our DFT code", "known_error": "In our tests on over 100 crystals, our DFT code's and VASP's mean charges of an element differed by 0.01 e in the median, and by about 0.3 e at most, in perchlorates, where our DFT code's match a calculation with all the electrons."}, "notes": ["Sites are numbered by element in the order of the structure's list, and are given only where an element's atoms differ by 0.05 e or more.", "A Bader charge is not an oxidation state: in a salt it's usually smaller, and in an alloy it also counts how the atoms share the space.", "Our own script averages the atoms' charges, and gives any maximum of the density on a bond between two like atoms of a non-metal or metalloid to those atoms.", "Electrons between the atoms, as in an electride, count as an atom's unless the density has a maximum there.", "The remaining notes are on the crystal's structure and ground state.", "r²SCAN puts the magnetic metals Cr, Fe and Co too low in energy beside many of their compounds, so one that has been made can seem unstable, most of all where that element is among its competing phases.", "r²SCAN can give a metal moments that are too large, or that the real one lacks, and can choose the wrong order."], "structure": {"cell": {"a": 4.098, "c": 17.592}, "sites": [["Fe", "3a", 0, 0, 0], ["Fe", "6c", 0, 0, 0.1472], ["Fe", "6c", 0, 0, 0.285], ["Al", "6c", 0, 0, 0.4249]], "relaxed_in": "r²SCAN", "starting_structure": "a guess, made by putting other elements into another crystal's structure, and relaxing or resizing it with learned potentials"}, "values": {"mean_charges_e": {"Fe": -0.54, "Al": 1.34}, "charges_of_unlike_sites_e": {"Fe1": -0.08, "Fe2": -0.51, "Fe3": -0.79}, "mean_basin_volumes_Å3": {"Fe": 13.9, "Al": 7.9}}, "ground_state": {"method": "r²SCAN", "program": "our DFT code", "energy_above_hull_meV_per_atom": 17, "magnetic_order": "ferromagnetic"}, "run_times": {"this_property": ["Our DFT code, r²SCAN single point with Bader charges (7 atoms, 1,323 k-points, spin-polarised): 50 s on 4 vCPUs (AMD EPYC)."]}}